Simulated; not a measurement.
{"formula": "CaMg30HfO32", "space_group": "P4/mmm", "property": "orbital make-up of the electronic states", "method": {"name": "r²SCAN, with Löwdin's projections of the states", "program": "our DFT code", "known_error": "In our tests on 61 crystals, our DFT code and VASP agreed within 0.05 eV on a centre and 1 point on a share nine times in ten, but another choice of orbitals often changes a share by 10 to 60% of itself, and typically moves a centre by 0.1 eV, or by 0.3 for an early metal's d and 0.7 for a metal's p."}, "notes": ["Our DFT code projects the states on free atoms' orbitals, made orthogonal by Löwdin's method, and our own script averages over energy, so counts and shares are approximate.", "A shell's centre is the mean energy of the middle 80% of its filled states, over all its element's atoms, and its marks are the means around their 10% and 90% points. Its count includes its share of the bonds, so a formally empty shell has one too.", "What a shell has below the lowest energy that is counted, as in the 2s bands of N, O and F, is left out, so its count can be short.", "Energies are from the Fermi level, and states are counted down to −12 eV. A shell may have gaps between its marks, so its centre is a mean and needn't be a level. Weight in a distant band can pull a mark far out, and the centre too.", "Densities of states are of both spins, and are converged to about 5%, except beside narrow peaks and in dips. Those at the Fermi level are averaged over about 0.1 eV, so beside a steep edge they take in its tail.", "The rest of the states lies in shells that aren't named, such as most elements' outer s, or in no orbital, as between the atoms. Most metals' empty p shells aren't projected on, so their neighbours' counts and shares take in part of that weight.", "The empty d shell of Ca is projected on for the shares, and not for the counts.", "The d shell of Ca is wide enough to take in part of the neighbours' states, so its weight at the Fermi level can be too high.", "These states are calculated without spin–orbit coupling, which would split Hf 5d.", "The remaining notes are on the crystal's structure and ground state.", "Without a U, r²SCAN can turn an insulating oxide or halide with moments into a metal.", "r²SCAN can give a metal moments that are too large, or that the real one lacks, and can choose the wrong order."], "caution": "The crystal's structure or ground state is in some doubt; see the notes after the results.", "structure": {"cell": {"a": 8.518, "c": 8.517}, "sites": [["Ca", "1a", 0, 0, 0], ["Mg", "1c", 0.5, 0.5, 0], ["Mg", "1d", 0.5, 0.5, 0.5], ["Mg", "2e", 0, 0.5, 0.5], ["Mg", "2f", 0, 0.5, 0], ["Mg", "4j", 0.2538, 0.2538, 0], ["Mg", "4k", 0.2526, 0.2526, 0.5], ["Mg", "8s", 0.258, 0, 0.2491], ["Mg", "8t", 0.2513, 0.5, 0.2503], ["Hf", "1b", 0, 0, 0.5], ["O", "2g", 0, 0, 0.2549], ["O", "2h", 0.5, 0.5, 0.2501], ["O", "4i", 0, 0.5, 0.2506], ["O", "4l", 0.2634, 0, 0], ["O", "4m", 0.2627, 0, 0.5], ["O", "4n", 0.2524, 0.5, 0], ["O", "4o", 0.252, 0.5, 0.5], ["O", "8r", 0.2497, 0.2497, 0.2498]], "relaxed_in": "r²SCAN", "starting_structure": "a calculated one from the Materials Project"}, "values": {"filled_shells": {"Hf 5d": {"electrons_per_atom": 2.7, "centre_eV": -4.97, "lower_mark_eV": -10.1, "upper_mark_eV": -0.1}, "O 2p": {"electrons_per_atom": 5.5, "centre_eV": -7.81, "lower_mark_eV": -9.7, "upper_mark_eV": -6.6}}, "states_at_the_fermi_level_per_eV_per_atom": 0.065, "mean_states_per_eV_per_atom_in_ranges_from_the_fermi_level": {"−1.5 to 0 eV": 0.021, "−0.3 to 0 eV": 0.044, "0 to 0.3 eV": 0.059, "0 to 1.5 eV": 0.08}, "shares_at_the_fermi_level_percent": {"Hf 5d": 58, "O 2p": 12, "Ca 3d": 4, "the rest": 26}, "states_at_the_fermi_level_per_eV_per_atom_of_its_element": {"Ca 3d": 0.16, "Hf 5d": 2.41, "O 2p": 0.016}}, "ground_state": {"method": "r²SCAN", "program": "our DFT code", "energy_above_hull_meV_per_atom": 91, "magnetic_order": "antiferromagnetic", "kind_of_order_is_decided_in_this_method": false}, "notes_on_the_results": {"notes": ["Within 1.5 eV of the Fermi level the density of states, per eV and atom and averaged over about 0.1 eV, is highest (0.15) at +1.20 eV. It stays above half of that from +0.83 to +1.38 eV. Unaveraged, it is under 0.002, as in a gap or a very light band, from about −6.03 to −0.68 eV.", "The remaining notes are on the crystal's structure and ground state.", "The magnetic order is undecided, since the lowest states are too close to rank with confidence.", "In its magnetic order, a distortion shifts atoms by up to 0.02 Å, which is averaged out in the structure that is given.", "The ground state's Fermi level lies about 0.7 eV above a gap of about 5.3 eV, with 4 electrons between them for every 128 atoms."]}, "run_times": {"this_property": ["Our DFT code, r²SCAN single point with density of states, 2 runs (128 atoms, 48 k-points, 256-point k-mesh for the density of states, spin-polarised): 60 to 67 min each on 16 vCPUs (Intel Xeon).", "Of these, the runs added for the analysis of the shells (methods run: r²SCAN) used 16 vCPU-hours.", "Of these, the runs added for the analysis of the Fermi level (methods run: r²SCAN) used 18 vCPU-hours.", "A calculation may also rest on runs that weren't added for it."]}}